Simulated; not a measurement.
{"material": "amorphous In₈₈Sn₇Si₅ oxide", "family": "amorphous oxide semiconductors", "design": {"base": "In", "second": "Si", "second_percent": 5, "third": "Sn", "third_percent": 7, "fourth": null, "fourth_percent": 0}, "nominal_atomic_percent": {"In": 34.38, "O": 60.94, "Si": 1.95, "Sn": 2.73}, "method": "One cell of this glass, which learned potentials quenched from the melt and DFT then relaxed. One cell's values scatter about the glass's. Springs kept the hot anions from pairing. So fast a quench leaves more disorder than a real glass has, and the composition may really crystallise or unmix. VASP then calculated the cells in r²SCAN+rVV10 at one k-point, without spin. A cell counts as relaxed if no force is over 0.15 eV/Å. A learned potential proposes how the ions follow a strain or a field, and directions in which it slides are pinned. That can leave one cell's modulus a fifth too high. The moduli are Voigt's averages, an upper bound. Neighbours are counted within 1.32 times the cation's usual distance to its three nearest anions, and their means are over the cations. The mean bond length averages each kind of bond's median. The formation energy is from the elements' crystals and molecules, whose runs had their own cutoff and k-meshes, with no correction. The electrons' responses are plain r²SCAN's. ε∞ is from our DFT code, by perturbation theory on a 3×3×3 mesh, with the cells as VASP had relaxed them. The ions' part of κ is VASP's, with Born charges from a finite field at one k-point. The spectrum is VASP's, of independent electrons on a 3×3×3 mesh, with the empty bands raised by HSE06's shift. Tauc's line is fitted where α is 30,000 to 200,000 per cm, and no gap is given where it ends well below the cells' lowest transitions. The index is at 633 nm, from our DFT code's ε∞, with that spectrum's dispersion.", "check_against_measurements": {"summary": "Against measurements on dense films and bulk glasses of oxides and oxynitrides, this method's mean error, and its root-mean-square error in a change, were: density 1% low and 5% (45 cases); Young's modulus 18% low and 21% (29 cases); index 1% high and 3% (34 cases); dielectric constant κ 3% low and 37% (76 cases); Tauc gap 13% low and 23% (31 cases, and 1 with no value). Over amorphous materials of all sorts, they were 1% high and 2% for 50 bond lengths, and 1% high and 13% for 53 coordination numbers. No formation energy or thermal conductivity was compared. Those cases had ε∞ from VASP's finite field at one k-point, so the index and κ with our DFT code's ε∞ haven't been compared with measurements.", "properties": {"density": {"bar": "met", "least_change_taken_as_resolved": "12%"}, "Young's modulus": {"bar": "missed, with an error in a change of 21% (23% among films), against a bar of 11% and 64% for predicting no change", "least_change_taken_as_resolved": "26%"}, "refractive index": {"bar": "missed, with an error in a change of 4.1% among films, against a bar of 3.5% and 19% for predicting no change", "least_change_taken_as_resolved": "7%"}, "dielectric constant κ": {"bar": "missed, with an error in a change of 37% (45% among films), against a bar of 15% and 90% for predicting no change", "least_change_taken_as_resolved": "57%"}, "mean bond length": {"bar": "missed, with an error in a change of 2.7% among films, against a bar of 2% and 22% for predicting no change", "least_change_taken_as_resolved": "4%"}, "mean coordination number": {"bar": "missed, with an error in a change of 13% (15% among films), against a bar of 10% and 69% for predicting no change", "least_change_taken_as_resolved": "17%"}}}, "atoms_in_the_cell": {"In": 34, "O": 61, "Si": 2, "Sn": 3}, "density_g_per_cm3": 6.662, "youngs_modulus_gpa": 103.933, "mean_coordination": 5.615, "mean_bond_length_angstrom": 2.133, "formation_energy_ev_per_atom": -1.858, "static_dielectric_constant": 15.976, "refractive_index": 2.15, "bulk_modulus_gpa": 97.126, "shear_modulus_gpa": 39.319, "electronic_dielectric_constant": 4.354, "hse06_gap_between_levels_at_gamma_ev": 2.28, "failures": [], "structure_from_the_learned_potential": {"cubic_cell_side_angstrom": 10.987, "positions_angstrom": {"In": [[1.742, 10.661, 4.049], [7.111, 6.859, 3.147], [5.384, 1.589, 7.627], [0.559, 6.501, 2.604], [7.759, 7.082, 6.908], [10.94, 0.738, 1.027], [9.245, 1.835, 9.155], [4.598, 7.137, 7.836], [10.028, 5.137, 8.861], [1.906, 6.811, 10.119], [9.538, 8.625, 0.982], [6.849, 4.331, 8.584], [7.126, 7.264, 10.383], [6.306, 3.142, 2.922], [9.935, 8.239, 4.834], [6.389, 9.916, 1.576], [0.271, 3.054, 3.357], [4.333, 4.382, 10.542], [8.356, 10.546, 6.366], [2.227, 4.46, 7.807], [2.05, 8.91, 6.861], [3.487, 1.594, 1.271], [8.646, 3.341, 6.028], [4.973, 10.918, 4.335], [3.017, 2.593, 5.561], [1.758, 9.116, 1.168], [2.025, 1.258, 9.257], [3.819, 7.905, 4.23], [0.205, 1.202, 6.62], [1.19, 3.821, 0.448], [5.302, 4.679, 5.509], [10.523, 9.35, 8.846], [3.579, 4.967, 2.654], [7.275, 10.026, 9.093]], "O": [[3.215, 8.297, 10.904], [2.833, 5.386, 0.683], [6.533, 10.728, 7.295], [3.321, 7.185, 6.154], [10.383, 4.351, 1.552], [0.487, 9.651, 5.486], [0.097, 1.892, 10.262], [1.873, 2.401, 7.481], [9.761, 7.603, 2.782], [9.812, 1.763, 2.538], [5.755, 2.808, 9.875], [8.685, 8.76, 9.991], [3.455, 0.446, 2.988], [7.085, 3.85, 4.746], [1.09, 10.769, 7.966], [5.518, 0.851, 0.8], [4.295, 3.533, 4.095], [7.559, 0.911, 10.11], [9.201, 1.267, 5.327], [0.544, 10.263, 2.445], [9.233, 8.59, 6.948], [8.067, 7.028, 4.904], [0.37, 6.61, 4.81], [4.661, 3.456, 1.54], [1.549, 4.705, 2.943], [0.991, 7.93, 8.517], [10.4, 4.132, 4.964], [4.093, 0.647, 8.956], [4.512, 1.208, 5.807], [1.24, 1.634, 4.794], [7.282, 5.029, 2.161], [10.081, 2.763, 7.498], [6.667, 1.05, 3.463], [9.279, 10.958, 8.215], [3.274, 9.733, 5.161], [7.268, 7.931, 1.377], [0.901, 4.902, 9.679], [2.856, 2.822, 10.459], [4.298, 3.598, 7.115], [2.009, 4.521, 5.612], [2.623, 10.944, 0.081], [8.445, 10.456, 1.668], [7.212, 2.624, 7.492], [3.42, 5.752, 8.945], [5.029, 6.19, 3.746], [3.74, 8.973, 8.178], [10.926, 9.929, 10.898], [5.998, 5.808, 7.041], [6.058, 5.508, 10.102], [0.333, 5.454, 7.199], [6.566, 7.961, 8.423], [8.502, 5.214, 7.487], [5.512, 9.142, 3.341], [8.938, 6.127, 10.604], [5.827, 9.419, 10.56], [0.514, 7.392, 0.662], [8.67, 3.708, 9.854], [2.298, 7.814, 2.83], [7.418, 2.696, 1.063], [8.462, 9.792, 4.446], [1.439, 2.173, 1.775]], "Si": [[6.527, 1.843, 10.958], [0.51, 5.204, 5.609]], "Sn": [[3.973, 9.874, 9.911], [8.565, 4.472, 0.759], [8.605, 0.492, 3.421]]}}, "structure_relaxed_by_dft": {"cubic_cell_side_angstrom": 10.967, "positions_angstrom": {"In": [[1.734, 10.625, 4.035], [7.073, 6.879, 3.152], [5.39, 1.595, 7.612], [0.553, 6.478, 2.584], [7.735, 7.082, 6.897], [10.885, 0.738, 1.015], [9.22, 1.87, 9.105], [4.58, 7.11, 7.818], [10.004, 5.226, 8.86], [1.914, 6.793, 10.111], [9.522, 8.596, 0.968], [6.834, 4.327, 8.563], [7.08, 7.277, 10.376], [6.297, 3.131, 2.917], [9.914, 8.226, 4.815], [6.392, 9.922, 1.594], [0.275, 3.049, 3.354], [4.32, 4.373, 10.521], [8.352, 10.526, 6.339], [2.205, 4.432, 7.813], [2.027, 8.876, 6.854], [3.479, 1.585, 1.278], [8.653, 3.344, 6.016], [4.971, 10.869, 4.348], [3.009, 2.573, 5.556], [1.746, 9.118, 1.165], [2.038, 1.233, 9.233], [3.798, 7.875, 4.227], [0.204, 1.156, 6.602], [1.158, 3.769, 0.401], [5.284, 4.662, 5.499], [10.498, 9.335, 8.824], [3.56, 4.935, 2.656], [7.259, 10.02, 9.069]], "O": [[3.225, 8.271, 10.907], [2.801, 5.357, 0.691], [6.523, 10.709, 7.259], [3.303, 7.147, 6.145], [10.378, 4.368, 1.543], [0.457, 9.673, 5.489], [0.094, 1.91, 10.24], [1.878, 2.371, 7.464], [9.738, 7.583, 2.773], [9.781, 1.794, 2.515], [5.742, 2.805, 9.843], [8.667, 8.754, 9.957], [3.462, 0.396, 2.971], [7.064, 3.812, 4.755], [1.112, 10.718, 7.96], [5.504, 0.848, 0.79], [4.282, 3.502, 4.085], [7.555, 0.917, 10.08], [9.192, 1.268, 5.294], [0.501, 10.25, 2.448], [9.224, 8.575, 6.939], [8.05, 7.016, 4.9], [0.39, 6.627, 4.806], [4.656, 3.442, 1.529], [1.545, 4.704, 2.994], [0.973, 7.889, 8.51], [10.377, 4.152, 4.94], [4.112, 0.626, 8.938], [4.507, 1.191, 5.8], [1.236, 1.622, 4.774], [7.281, 5.033, 2.184], [10.099, 2.755, 7.453], [6.65, 1.024, 3.431], [9.292, 0.001, 8.169], [3.255, 9.699, 5.168], [7.255, 7.938, 1.384], [0.894, 4.899, 9.651], [2.857, 2.809, 10.419], [4.317, 3.578, 7.122], [2.012, 4.505, 5.624], [2.621, 10.919, 0.083], [8.455, 10.453, 1.643], [7.248, 2.599, 7.501], [3.42, 5.727, 8.936], [5.011, 6.167, 3.741], [3.701, 8.928, 8.184], [10.915, 9.918, 10.866], [5.99, 5.795, 7.025], [6.053, 5.497, 10.106], [0.324, 5.451, 7.187], [6.533, 7.955, 8.408], [8.488, 5.219, 7.475], [5.521, 9.089, 3.358], [8.916, 6.164, 10.61], [5.827, 9.401, 10.553], [0.514, 7.389, 0.656], [8.671, 3.743, 9.834], [2.27, 7.836, 2.836], [7.405, 2.702, 1.054], [8.436, 9.768, 4.416], [1.437, 2.157, 1.772]], "Si": [[6.516, 1.843, 10.931], [0.519, 5.212, 5.596]], "Sn": [[3.975, 9.843, 9.902], [8.548, 4.485, 0.766], [8.602, 0.498, 3.404]]}}, "run_times": ["r²SCAN response to a field in our DFT code, 4 runs (97 to 100 atoms): 28 to 29 s each on one H100."]}